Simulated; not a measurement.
{"formula": "Hf5Fe4Ag", "space_group": "P4/mmm", "property": "electric field gradients and quadrupole couplings", "method": {"name": "r²SCAN", "program": "dft", "known_error": "In our tests on 74 crystals, none a known magnet or with a U, 83 quadrupole couplings lay typically 10% from the measured ones, but small ones can be far off, and in four salts with nearly degenerate d orbitals Fe's Mössbauer splittings were mostly 1.6 to 3 times too large."}, "notes": ["The gradients are for atoms at rest. Vzz is the tensor's principal value of largest size. A coupling is the size of eQVzz/h, for the isotope's tabulated quadrupole moment Q (Stone, IAEA, INDC(NDS)-0833, 2021). A site's number counts its element's sites in the structure's order.", "Spin–orbit coupling is left out, which can move the gradients at and beside Hf. In our tests it moved some heavy elements' by next to nothing, and Bi's in Bi₂Se₃ by over half.", "The gradients are those of the magnetic state, whose order, uneven filling of the orbitals or slight distortion can give a site a gradient or an asymmetry that the structure's symmetry forbids. Where it makes a site's atoms differ, the largest is given. An NQR line leaves out the hyperfine field of that order, which would split it.", "The remaining notes are on the crystal's structure and ground state.", "r²SCAN puts the magnetic metals Cr, Fe and Co too low in energy beside many of their compounds, so one that has been made can seem unstable, most of all where that element is among its competing phases.", "r²SCAN can give a metal moments that are too large, or that the real one lacks, and can choose the wrong order."], "caution": "Some of these results are doubtful; see the notes after them.", "values": {"sites": {"Hf1": {"Vzz_1e21_V_per_m2": 1.78, "asymmetry": 0.0, "Vzz_axis": "along c", "isotope": "177Hf", "quadrupole_coupling_size_MHz": 145, "highest_NQR_line_MHz": 31.1}, "Hf2": {"Vzz_1e21_V_per_m2": 0.87, "asymmetry": 0.0, "Vzz_axis": "along c", "isotope": "177Hf", "quadrupole_coupling_size_MHz": 70.8, "highest_NQR_line_MHz": 15.2}, "Hf3": {"Vzz_1e21_V_per_m2": 5.94, "asymmetry": 0.0, "Vzz_axis": "along c", "isotope": "177Hf", "quadrupole_coupling_size_MHz": 484, "highest_NQR_line_MHz": 104}, "Fe1": {"Vzz_1e21_V_per_m2": -0.18, "asymmetry": 0.0}, "Fe2": {"Vzz_1e21_V_per_m2": 0.22, "asymmetry": 0.0}, "Ag": {"Vzz_1e21_V_per_m2": -3.74, "asymmetry": 0.0}}}, "structure": {"cell": {"a": 3.154, "c": 16.455}, "sites": [["Hf", "1a", 0, 0, 0], ["Hf", "2g", 0, 0, 0.1885], ["Hf", "2g", 0, 0, 0.3774], ["Fe", "2h", 0.5, 0.5, 0.0948], ["Fe", "2h", 0.5, 0.5, 0.2871], ["Ag", "1d", 0.5, 0.5, 0.5]], "relaxed_in": "r²SCAN", "starting_structure": "a calculated one from the Alexandria database"}, "ground_state": {"method": "r²SCAN", "program": "dft", "energy_above_hull_meV_per_atom": 83, "magnetic_order": "antiferromagnetic", "kind_of_order_is_decided_in_this_method": false}, "notes_on_the_results": {"notes": ["At Fe1, Fe2 and Ag, a coarser mesh of k-points may change the gradient by up to a quarter, or by 0.04 × 10²¹ V/m² where it is small.", "The remaining notes are on the crystal's structure and ground state.", "The magnetic order is undecided, since the lowest states are too close to rank with confidence."]}, "run_times": {"this_property": ["r²SCAN single point with electric field gradients, 2 runs (10 atoms, spin-polarised): 2.2 min (1,176 k-points) and 6.7 min (2,400 k-points) on 16 vCPUs."]}}